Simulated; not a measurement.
{"formula": "IrGa2", "space_group": "Pnma", "property": "Bader charges", "method": {"name": "r²SCAN, with Bader's analysis of the density", "program": "our DFT code", "known_error": "In our tests on over 100 crystals, our DFT code's and VASP's mean charges of an element differed by 0.01 e in the median, and by about 0.3 e at most, in perchlorates, where our DFT code's match a calculation with all the electrons."}, "notes": ["A Bader charge is not an oxidation state: in a salt it's usually smaller, and in an alloy it also counts how the atoms share the space.", "Our own script averages the atoms' charges, and gives any maximum of the density on a bond between two like atoms of a non-metal or metalloid to those atoms.", "Electrons between the atoms, as in an electride, count as an atom's unless the density has a maximum there.", "The values leave out spin–orbit coupling."], "values": {"mean_charges_e": {"Ir": -1.17, "Ga": 0.58}, "mean_basin_volumes_Å3": {"Ir": 20.4, "Ga": 12.3}}, "structure": {"cell": {"a": 5.732, "b": 3.785, "c": 8.303}, "sites": [["Ir", "4c", 0.2421, 0.25, 0.169], ["Ga", "4c", 0.3463, 0.25, 0.4671], ["Ga", "4c", 0.4429, 0.25, 0.8505]], "relaxed_in": "r²SCAN", "starting_structure": "a calculated one from the Open Quantum Materials Database"}, "ground_state": {"method": "r²SCAN", "program": "our DFT code", "energy_above_hull_meV_per_atom": 22, "magnetic_order": "none"}, "notes_on_the_results": {"notes": ["The remaining notes are on the crystal's structure and ground state.", "The crystal lies 22 meV per atom above another structure of this formula, a measured one (COD 1535434) in space group Cmcm."]}, "run_times": {"this_property": ["Our DFT code, r²SCAN single point with Bader charges (12 atoms, 490 k-points): 1.9 min on 4 vCPUs (Intel Xeon)."]}}